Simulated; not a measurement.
{"formula": "Cu3VTe4", "space_group": "P-43m", "property": "point defect", "of": {"defect": "Cu vacancy"}, "method": {"name": "HSE06 supercell at one k-point, with the atoms held where r²SCAN+rVV10 left them after a search in PBEsol, and corrected for its size", "program": "VASP 6.6.1, with our DFT code for the band gap and the permittivities, and pydefect 0.10.1 for the correction", "known_error": "This sort of defect wasn't checked systematically, but donors' levels deeper than 0.1 eV were 0.3 eV from measured ones on average, and anion vacancies' 0.5 eV."}, "notes": ["Charges from +1 to −1 were calculated, in a supercell of 48 atoms whose images lie 10.1 Å apart. There, at one mean-value k-point, away from Γ, VASP relaxed five defect structures with PBEsol, and then, with r²SCAN+rVV10, the best at each charge that the defect held. A relaxation stops, often at its first step in the second functional, once it is predicted to gain under 4 meV more in the first or 8 meV in the second, and that gain is counted. One that runs out of steps may have up to 50 meV left. The size correction (after Kumagai and Oba) uses a static permittivity of 11.4.", "The remaining notes are on the crystal's structure and ground state.", "r²SCAN+rVV10 puts Cu's and Ag's filled d levels too high, so such a compound's gap is typically 0.6 to 1.1 eV too narrow, and can close."], "caution": "Some of these results are doubtful; see the notes after them.", "structure": {"cell": {"a": 5.846}, "sites": [["Cu", "3c", 0, 0.5, 0.5], ["V", "1b", 0.5, 0.5, 0.5], ["Te", "4e", 0.2467, 0.2467, 0.2467]], "relaxed_in": "r²SCAN+rVV10", "starting_structure": "a calculated one from the Materials Project"}, "values": {"host_band_gap_eV": 1.1, "stable_charges": null, "transition_levels": [{"charges": "0/-1", "above_valence_band_eV": null, "below_conduction_band_eV": null}]}, "ground_state": {"method": "r²SCAN+rVV10", "program": "our DFT code", "energy_above_hull_meV_per_atom": 0, "magnetic_order": "none"}, "notes_on_the_results": {"notes": ["VASP then ran HSE06 on three of the defect's structures and on the perfect cell, with the atoms held. Those are the states that were stable in r²SCAN or might become so, and the hybrid hasn't tested any other charge. The valence-band top is the perfect cell's highest level, moved by r²SCAN's step from its k-point to the true top, and the gap of 1.1 eV is HSE06's by our DFT code. These values leave out spin–orbit coupling, which narrows the ground state's gap by 0.09 eV.", "A carrier is widely spread in the hybrid. In so small a cell its exchange with itself and the size correction then make its level too deep, so that isn't settled. In our tests such acceptors came out 0.15 to 0.35 eV deeper than measured.", "A charge of +1 isn't counted, since its last carriers are probably the band's own, which only so small a cell holds near the defect.", "As the Fermi level rises through the gap, the defect's charge seems to go from +1 to 0, then −1. (+1/0) isn't settled, and came out 0.01 eV above the valence-band top and 1.09 eV below the conduction-band bottom. (0/−1) isn't settled, and came out 0.26 eV above the valence-band top and 0.84 eV below the conduction-band bottom.", "Counting from the valence-band top, the study from r²SCAN+rVV10's energies, in the same gap, has (0/−1) at 0.08 eV.", "At a charge of −1, its 4 nearest Te (at first 2.54 Å away) move about 0.1 Å inwards, and its 2 nearest V (at first 2.92 Å away) move about 0.05 Å outwards. At a charge of 0, with one unpaired electron and 46% of the atoms' spin on six V, its 4 nearest Te (at first 2.54 Å away) move about 0.15 Å inwards, and its 2 nearest V (at first 2.92 Å away) move about 0.05 Å outwards. At a charge of +1, its 4 nearest Te (at first 2.54 Å away) move about 0.15 Å inwards, and its 2 nearest V (at first 2.92 Å away) move about 0.05 Å outwards.", "At a charge of +1 and 0 a carrier has a wide orbital, which in so small a cell gains up to 0.11 eV too much by exchange with itself, so it may be bound that much less.", "At a charge of 0 the host's own atoms have taken moments in the hybrid, which the runs without spin lack. That can make it far too stable, so these levels and energies can't be trusted."]}, "run_times": {"this_property": ["Our DFT code, r²SCAN single point, 2 runs (8 atoms): 5 s (54 k-points) and 9 s (256 k-points) on 4 vCPUs (Intel Xeon).", "Our DFT code, r²SCAN single point with band energies (8 atoms, 108 k-points, bands at 51 k-points): 8 s on 16 vCPUs (Intel Xeon).", "Our DFT code, r²SCAN single point with band energies, 2 runs (8 atoms): 7 s (108 k-points, bands at 44 k-points) and 7 s (5×5×5 k-mesh, bands at 4 k-points) on 4 vCPUs.", "Our DFT code, HSE06 single point with band energies (8 atoms, 5×5×5 k-mesh, bands at 4 k-points): 96 s on 16 vCPUs (AMD EPYC).", "Our DFT code, HSE06 single point (8 atoms, 5×5×5 k-mesh): 23 s on 16 vCPUs (AMD EPYC).", "Our DFT code, r²SCAN DFPT Γ-point phonons, permittivity and Born charges with their ground state (8 atoms, 108 k-points, further k-points of its own for the field's response): 1.8 min on 4 vCPUs (Intel Xeon 6975P-C).", "pydefect, finite-size charge corrections, 7 runs: 2 to 3 s each on 4 vCPUs (AMD EPYC), summing to 15 s.", "Its runs, timed or not, include those on the perfect crystal, and the semilocal search for the defect's structures."]}}